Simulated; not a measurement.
{"series": "CH2CHCHCH2* + O* → CH2CHCHCH* + OH*, on the clean faces of conductors", "what_changes": "the face", "about": "These values are gathered from the members' own records, and the series may have further members that aren't given here. A pair of members is compared in the methods that have both. The methods disagree on it if two put it in opposite orders, each by more than any stated margin, and it's otherwise too close to tell if one is within that margin. Signs are counted likewise. A percentage is null where the mean size is within the margin. Agreement between methods doesn't show that they're right.", "quantities": [{"quantity": "the reaction's energy, in eV", "methods_and_checks": ["Plane-wave PAW DFT. rev-vdW-DF2 made the structures and vibrations, from starts that learned potentials proposed, and r²SCAN+rVV10, optB88-vdW and RPBE are single points on those structures. optB88-vdW is close kin to rev-vdW-DF2, so their agreement shows little, and RPBE has no dispersion, so it binds large fragments too weakly. A star marks what is adsorbed. Each fragment is alone in its cell on a clean face, where a film that grows is crowded and rough. Energies are electronic, with no zero-point energy unless they say so. Against 9 binding energies of H, O and small molecules on Ru, Rh and Ir, derived from measurements, the mean absolute error was 0.33 eV (29% of the mean size) in rev-vdW-DF2, 0.49 (43%) in r²SCAN+rVV10, 0.33 (29%) in optB88-vdW and 0.29 (25%) in RPBE. In rev-vdW-DF2, all of them were too strong. RPBE's error is mostly that of NH₃ and two alkanes, which it binds too weakly or not at all. In rev-vdW-DF2, 7 differences between them of over 0.2 eV (0.61 on average) were 25% off, and 100% had the right sign. So rev-vdW-DF2 missed our pass mark (0.2 eV and 25%, with differences under 50% off and 85% right in sign). Trends between faces are barely tested. No measured case had a halogen, a precursor or a large ligand, or was on Mo or a compound."], "members": [{"member": "Ir(100)", "rev-vdW-DF2": -0.32, "r²SCAN+rVV10": -0.42, "optB88-vdW": -0.24, "RPBE": -0.24}, {"member": "Rh(100)", "rev-vdW-DF2": -0.02, "r²SCAN+rVV10": -0.04, "optB88-vdW": 0.03, "RPBE": -0.02}, {"member": "Rh(111)", "rev-vdW-DF2": 0.18, "r²SCAN+rVV10": 0.15, "optB88-vdW": 0.25, "RPBE": 0.34}, {"member": "Ru(0001)", "rev-vdW-DF2": 0.42, "r²SCAN+rVV10": 0.47, "optB88-vdW": 0.43, "RPBE": 0.39}, {"member": "Ru(10-11)", "rev-vdW-DF2": 0.25, "r²SCAN+rVV10": 0.21, "optB88-vdW": 0.27, "RPBE": 0.32}, {"member": "Ru(10-15)", "rev-vdW-DF2": 0.67, "r²SCAN+rVV10": 0.64, "optB88-vdW": 0.85, "RPBE": 1.01}], "agreement": {"margin": 0.05, "all methods but RPBE": {"on_each_member's_sign": {"agree": 5, "disagree": 0, "too_close_to_tell": 1}, "on_each_pair's_order": {"agree": 14, "disagree": 0, "too_close_to_tell": 1}}, "all methods": {"on_each_member's_sign": {"agree": 5, "disagree": 0, "too_close_to_tell": 1}, "on_each_pair's_order": {"agree": 13, "disagree": 0, "too_close_to_tell": 2}}, "r²SCAN+rVV10 against rev-vdW-DF2": {"on_each_member's_sign": {"agree": 5, "disagree": 0, "too_close_to_tell": 1}, "on_each_pair's_order": {"agree": 15, "disagree": 0}, "mean_difference": -0.0283, "mean_absolute_difference_as_percent_of_the_mean_size": 14.5, "mean_absolute_difference_in_changes_between_members_as_percent_of_their_mean_size": 12.8}, "optB88-vdW against rev-vdW-DF2": {"on_each_member's_sign": {"agree": 5, "disagree": 0, "too_close_to_tell": 1}, "on_each_pair's_order": {"agree": 14, "disagree": 0, "too_close_to_tell": 1}, "mean_difference": 0.0683, "mean_absolute_difference_as_percent_of_the_mean_size": 22.0, "mean_absolute_difference_in_changes_between_members_as_percent_of_their_mean_size": 16.6}, "RPBE against rev-vdW-DF2": {"on_each_member's_sign": {"agree": 5, "disagree": 0, "too_close_to_tell": 1}, "on_each_pair's_order": {"agree": 13, "disagree": 0, "too_close_to_tell": 2}, "mean_difference": 0.103, "mean_absolute_difference_as_percent_of_the_mean_size": 36.6, "mean_absolute_difference_in_changes_between_members_as_percent_of_their_mean_size": 36.9}}}, {"quantity": "the barrier, as the rise from the reactants to the highest of them, the top and the products, in eV", "methods_and_checks": ["Plane-wave PAW DFT. rev-vdW-DF2 made the structures and vibrations, from starts that learned potentials proposed, and r²SCAN+rVV10, optB88-vdW and RPBE are single points on those structures. optB88-vdW is close kin to rev-vdW-DF2, so their agreement shows little, and RPBE has no dispersion, so it binds large fragments too weakly. A star marks what is adsorbed. Each fragment is alone in its cell on a clean face, where a film that grows is crowded and rough. Energies are electronic, with no zero-point energy unless they say so. Against 15 barriers of small molecules on Ru, Rh, Ir and NiAl, derived from measurements (three are those of functionals that match molecular beams, one of them RPBE), the mean absolute error was 0.41 eV (46% of the mean size) in rev-vdW-DF2, 0.50 (55%) in r²SCAN+rVV10, 0.35 (39%) in optB88-vdW and 0.16 (18%) in RPBE. On average rev-vdW-DF2 put the 7 from the gas 0.56 eV (77%) too low, the 5 splittings on the surface 0.29 eV (31%) too low and the 3 recombinations 0.28 eV (22%) too high. In rev-vdW-DF2, 29 differences between them of over 0.2 eV (0.87 on average) were 58% off, and 86% had the right sign. So rev-vdW-DF2 missed our pass mark (0.2 eV and 25%, with differences under 50% off and 85% right in sign). RPBE met it. Trends between faces are barely tested. No measured case had a halogen, a precursor or a large ligand, or was on Mo or a silicide."], "members": [{"member": "Ir(100)", "rev-vdW-DF2": 0.95, "r²SCAN+rVV10": 0.91, "optB88-vdW": 1.1, "RPBE": 1.12}, {"member": "Rh(100)", "rev-vdW-DF2": 1.11, "r²SCAN+rVV10": 1.17, "optB88-vdW": 1.22, "RPBE": 1.23}, {"member": "Rh(111)", "rev-vdW-DF2": 1.4, "r²SCAN+rVV10": 1.45, "optB88-vdW": 1.54, "RPBE": 1.6}, {"member": "Ru(0001)", "rev-vdW-DF2": 1.46, "r²SCAN+rVV10": 1.56, "optB88-vdW": 1.49, "RPBE": 1.46}, {"member": "Ru(10-11)", "rev-vdW-DF2": 1.34, "r²SCAN+rVV10": 1.45, "optB88-vdW": 1.32, "RPBE": 1.31}, {"member": "Ru(10-15)", "rev-vdW-DF2": 1.85, "r²SCAN+rVV10": 1.96, "optB88-vdW": 1.96, "RPBE": 2.22}], "agreement": {"margin": 0.05, "all methods but RPBE": {"on_each_member's_sign": {"agree": 6, "disagree": 0}, "on_each_pair's_order": {"agree": 13, "disagree": 0, "too_close_to_tell": 2}}, "all methods": {"on_each_member's_sign": {"agree": 6, "disagree": 0}, "on_each_pair's_order": {"agree": 13, "disagree": 1, "too_close_to_tell": 1}}, "r²SCAN+rVV10 against rev-vdW-DF2": {"on_each_member's_sign": {"agree": 6, "disagree": 0}, "on_each_pair's_order": {"agree": 14, "disagree": 0, "too_close_to_tell": 1}, "mean_difference": 0.065, "mean_absolute_difference_as_percent_of_the_mean_size": 5.8, "mean_absolute_difference_in_changes_between_members_as_percent_of_their_mean_size": 17.3}, "optB88-vdW against rev-vdW-DF2": {"on_each_member's_sign": {"agree": 6, "disagree": 0}, "on_each_pair's_order": {"agree": 14, "disagree": 0, "too_close_to_tell": 1}, "mean_difference": 0.0867, "mean_absolute_difference_as_percent_of_the_mean_size": 6.9, "mean_absolute_difference_in_changes_between_members_as_percent_of_their_mean_size": 21.0}, "RPBE against rev-vdW-DF2": {"on_each_member's_sign": {"agree": 6, "disagree": 0}, "on_each_pair's_order": {"agree": 14, "disagree": 1}, "mean_difference": 0.138, "mean_absolute_difference_as_percent_of_the_mean_size": 11.0, "mean_absolute_difference_in_changes_between_members_as_percent_of_their_mean_size": 47.2}}}]}